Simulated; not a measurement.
{"series": "S in place of Fe at the dislocations of Fe", "what_changes": "the dislocation", "about": "These values are gathered from the members' own records, and the series may have further members that aren't given here. A pair of members is compared in the methods that have both. The methods disagree on it if two put it in opposite orders, each by more than any stated margin, and it's otherwise too close to tell if one is within that margin. Signs are counted likewise. A percentage is null where the mean size is within the margin. Agreement between methods doesn't show that they're right.", "quantities": [{"quantity": "the binding energy at the best place found, in eV (positive for attraction)", "methods_and_checks": ["Plane-wave PAW DFT, on periodic arrays of dislocations 1 to 4 nm apart. PBEsol relaxed the structures, or RPBE those of Fe, Co and Ni, and the other methods are single points. This kind of calculation narrowly missed its check against measurements. r²SCAN gave 9 of 13 bindings within a factor of 1.5 (median error 18%), while H in Al, N in Fe, O in Ta and Ag in Al were 36 to 70% too weak. Differences between like cases had 13 of 16 signs right, but a median error of 53%, where 50% was allowed. That covers only the hosts Al, Fe, Ni, Cu, Ag, Ta and W."], "members": [{"member": "1/2⟨111⟩ edge dislocation", "note": "Its record lists doubts.", "RPBE": 0.94, "r²SCAN": 0.61}, {"member": "1/2⟨111⟩ screw dislocation", "note": "Its record lists doubts.", "RPBE": 0.53}]}]}